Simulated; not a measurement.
{"formula": "CaGa2O4", "space_group": "Pna2_1", "property": "point defect", "of": {"defect": "O vacancy", "site": ["O", "4a", 0.0921, 0.1338, 0.5157]}, "method": {"name": "DD-RSH-CAM supercell at one k-point, with the atoms held where r²SCAN left them after a search in PBEsol, and corrected for its size", "program": "VASP 6.6.1, with our DFT code for the band gap and the permittivities, and pydefect 0.10.1 for the correction", "known_error": "Seven anion vacancies' levels were 0.2 eV from measured ones on average."}, "notes": ["In our tests on nine oxides of Zn, Cd or main-group metals, DD-RSH-CAM's gap was always wider than the measured one, by 0.7 eV on average. So this gap may be too wide, and levels may lie nearer one edge or both than is given.", "The remaining notes are on the crystal's structure and ground state.", "The gap in r²SCAN is typically 20 to 30% too narrow, by our tests."], "caution": "Some of these results are doubtful; see the notes after them.", "structure": {"cell": {"a": 10.329, "b": 7.727, "c": 9.133}, "sites": [["Ca", "4a", 0.1144, 0.0027, 0], ["Ca", "4a", 0.1796, 0.4933, 0.0482], ["Ga", "4a", 0.094, 0.6853, 0.6717], ["Ga", "4a", 0.1166, 0.2838, 0.6729], ["Ga", "4a", 0.129, 0.6917, 0.3448], ["Ga", "4a", 0.1517, 0.2399, 0.3458], ["O", "4a", 0.0314, 0.4764, 0.6081], ["O", "4a", 0.0423, 0.2404, 0.8529], ["O", "4a", 0.047, 0.1729, 0.1944], ["O", "4a", 0.0921, 0.1338, 0.5157], ["O", "4a", 0.1798, 0.6578, 0.8443], ["O", "4a", 0.1974, 0.4706, 0.3193], ["O", "4a", 0.2058, 0.7455, 0.5223], ["O", "4a", 0.2037, 0.7946, 0.1789]], "relaxed_in": "r²SCAN", "starting_structure": "a measured one from the Crystallography Open Database"}, "values": {"host_band_gap_eV": 6.75, "stable_charges": [2, 0], "further_charges_may_be_stable": true, "transition_levels": [{"charges": "+2/0", "above_valence_band_eV": 4.45, "below_conduction_band_eV": 2.29}]}, "ground_state": {"method": "r²SCAN", "program": "our DFT code", "energy_above_hull_meV_per_atom": 0, "magnetic_order": "none"}, "notes_on_the_results": {"notes": ["Charges from +2 to 0 were calculated, in a supercell of 112 atoms whose images lie 12.0 Å apart. There, at one mean-value k-point, away from Γ, VASP relaxed nine defect structures with PBEsol, and then, with r²SCAN, the best at each charge that the defect held. A relaxation stops, often at its first step in the second functional, once it is predicted to gain under 4 meV more in the first or 8 meV in the second, and that gain is counted. One that runs out of steps may have up to 50 meV left. The size correction (after Kumagai and Oba) uses a static permittivity of 10.7 to 12.6 by axis. Of three sites it is on the one that is lowest at a charge of +2, by 0.28 and 0.39 eV in PBEsol. Its other charges were started only there, and on another site its levels may differ. Of the eight sites that O has, only three were calculated.", "VASP then ran DD-RSH-CAM on three of the defect's structures and on the perfect cell, with the atoms held. Those are the states that were stable in r²SCAN or might become so, and the hybrid hasn't tested any other charge. The valence-band top is the perfect cell's highest level, moved by r²SCAN's step from its k-point to the true top, and the gap of 6.7 eV is DD-RSH-CAM's by our DFT code. DD-RSH-CAM's share of exact exchange falls from 100% at short range to 30% at long range, which is the inverse of the crystal's electronic permittivity, and is half way between at 0.3 Å.", "As the Fermi level rises through the gap, the defect's charge goes from +2 to 0. (+2/0) lies 4.45 eV above the valence-band top and 2.29 eV below the conduction-band bottom. It takes more than one electron at once (negative U), and there the charge +1 lies 0.47 eV higher. No negative state was found to be stable in the gap.", "Counting from the valence-band top, the study from r²SCAN's energies, in HSE06's gap of 4.9 eV, has (+2/0) at 2.95 eV. That puts (+2/0) 1.92 eV below HSE06's conduction-band bottom.", "At a charge of +2, its 2 nearest Ga (at first 1.86 Å away) move by 0.2 to 0.8 Å outwards. At a charge of 0, its 2 nearest Ga (at first 1.86 Å away) move about 0.25 Å inwards.", "At a charge of 0, DD-RSH-CAM leaves a force of 0.9 eV/Å, net of any in the perfect cell, on an atom, so that state might gain up to some tenths of an eV by relaxing.", "No run was made at a negative charge, since the search stops where PBEsol shows no level of the defect's own for more electrons, so such a state isn't ruled out."]}, "run_times": {"this_property": ["Our DFT code, r²SCAN DFPT permittivity and Born charges with their ground state (56 atoms, 3×3×3 k-mesh, further k-points of its own for the field's response): 88 s on 16 vCPUs (AMD EPYC).", "Our DFT code, RPA@r²SCAN dielectric matrix at one q-point with its ground state (56 atoms, 1 k-point, 3,041 empty bands, 100 eV screening cutoff): 2.8 min on 16 vCPUs (AMD EPYC).", "Our DFT code, DD-RSH-CAM single point (56 atoms, 8 k-points): 4.6 min on 32 vCPUs (AMD EPYC).", "Our DFT code, r²SCAN single point (56 atoms, 3×3×3 k-mesh): 32 s on 4 vCPUs (AMD EPYC 9R05).", "Our DFT code, HSE06 single point (56 atoms, 8 k-points): 94 s on 32 vCPUs (AMD EPYC).", "Our DFT code, r²SCAN single point with band energies (56 atoms, 36 k-points, bands at 4 k-points): 30 s on 16 vCPUs (Intel Xeon).", "Our DFT code, r²SCAN DFPT Γ-point phonons, permittivity and Born charges with their ground state (56 atoms, 3×3×3 k-mesh, further k-points of its own for the field's response): 15 min on 16 vCPUs (Intel Xeon).", "pydefect, finite-size charge corrections, 10 runs: 2 to 3 s each on 4 vCPUs, summing to 23 s.", "Its runs, timed or not, include those on the perfect crystal, and the semilocal search for the defect's structures."]}}